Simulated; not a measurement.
{"formula": "AgCuGaF6", "space_group": "C2/c", "property": "magnetic ground state among collinear orders", "method": {"name": "r²SCAN+U (U = 3 eV on Cu)", "program": "dft", "known_error": "It can choose the wrong order, or give one to a crystal that really has none, and on three antiferromagnets of divalent Cu in our tests, r²SCAN with a U made the strongest coupling 1.3 to 1.9 times the measured one. Its competing phases and elements may have used one too. Put on one zero, their energies agreed within 0.13 meV per atom in nine of ten, but about one magnetic run in fifty ended in another state."}, "notes": ["The moments are spins alone, and a site's is that within a sphere whose radius is about 0.4 of its atom's shortest bond.", "A label such as F2 counts that element's sites, in the structure's order.", "In our tests on five chlorides and bromides, the gap in r²SCAN with a U was up to 1.5 eV too narrow. We have tested no fluoride, whose gap may be several eV too narrow.", "Where Cu is beyond divalent, the gap and the moments can be false: r²SCAN with a U gave both to LaCuO₃, whose films are paramagnetic metals (Wang et al., arXiv:2504.07369, 2025).", "With a U, an order of the d orbitals can distort a crystal far more than it really does."], "caution": "Some of these results are doubtful; see the notes after them.", "structure": {"cell": {"a": 5.145, "b": 9.208, "c": 10.294, "beta": 90.77}, "sites": [["Ag", "4a", 0, 0, 0], ["Cu", "4e", 0, 0.3303, 0.25], ["Ga", "4e", 0, 0.6633, 0.25], ["F", "8f", 0.1371, 0.4872, 0.6482], ["F", "8f", 0.1838, 0.1886, 0.653], ["F", "8f", 0.2052, 0.181, 0.1409]], "relaxed_in": "r²SCAN+U (U = 3 eV on Cu)", "starting_structure": "a calculated one from the Alexandria database"}, "values": {"magnetic_order": "antiferromagnetic", "kind_of_order_is_decided_in_this_method": false, "net_moment_μB_per_formula_unit": 0.0, "site_moments_μB": {"Cu": [0.81, -0.81], "F2": [0.05, -0.05]}, "list_of_orders": [{"order": "spins opposed in all of the Cu–Cu pairs at 5.14 Å, all at 5.91 Å and half at 6.02 Å", "energy_meV_per_magnetic_atom": -0.2}, {"order": "spins opposed in all of the Cu–Cu pairs at 5.14 Å, half at 5.91 Å and none at 6.02 Å", "energy_meV_per_magnetic_atom": -0.2}, {"order": "spins opposed in all of the Cu–Cu pairs at 5.14 Å, half at 5.91 Å and all at 6.02 Å", "energy_meV_per_magnetic_atom": -0.2}, {"order": "spins opposed in all of the Cu–Cu pairs at 5.14 Å, none at 5.91 Å and half at 6.02 Å", "energy_meV_per_magnetic_atom": -0.2}, {"order": "the ground state's order (spins opposed in none of the Cu–Cu pairs at 5.14 Å, all at 5.91 Å and all at 6.02 Å)", "energy_meV_per_magnetic_atom": -0.2}, {"order": "parallel spins", "energy_meV_per_magnetic_atom": 0}]}, "ground_state": {"method": "r²SCAN+U", "program": "dft", "energy_above_hull_meV_per_atom": 30}, "notes_on_the_results": {"notes": ["By their coarse meshes of k-points, the list's energies can be several meV off.", "The lowest orders that were compared lie within 1 meV per magnetic atom of each other, so in this method the crystal would order only below about 10 K, if at all, unless other pairs of spins couple more strongly.", "The crystal's relaxation began in space group P-31c with 18 atoms in the primitive cell, and didn't keep that symmetry.", "The magnetic order is undecided, since the lowest states are too close to rank with confidence. One of them has a net moment of 1.0 μB per formula unit, and the values are for another. Spins are parallel out to 5.27 Å, and opposed in all of the Cu–Cu pairs at 5.91 Å and in all at 5.97 Å. The spins form alternating (001) layers, 5.1 Å apart.", "This is the lowest state found from 11 collinear starts. The list's distances and energies, per Cu, are from rougher runs with fewer k-points, on the structure relaxed from parallel spins. With the full k-points, and relaxed only where that promised a gain, this state lies 0.2 meV per Cu below parallel spins. Relaxing this order promised next to no gain, so its structure is the one to which the parallel start relaxed. The gap depends on the order: in r²SCAN+U and on the same k-points, another state, with a net moment of 1.0 μB per formula unit, has a gap that is 0.07 eV narrower. The list leaves out further states, from −0.1 up.", "The electrons with a U may settle in several states, and this is the lowest that a search found in this cell. The orbitals with a U have less symmetry than the starting structure, and the atoms were free to follow. A run that starts from free atoms' orbitals, with high parallel spins, ends instead in a metal. That lies 54 meV per atom above the lowest state that a search of the orbitals finds, with both on a starting guess that a learned potential had relaxed and DFT hadn't."]}}